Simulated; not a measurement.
{"formula": "FeF2", "space_group": "P4_2/mnm", "property": "the elastic constants, and the bulk, shear and Young's moduli", "method": {"name": "small strains, starting from the crystal as relaxed in r²SCAN+rVV10", "program": "our DFT code", "run_in": "r²SCAN+rVV10", "as_run": ["Our DFT code strained the relaxed crystal, in r²SCAN+rVV10."], "in_general": "The cell is strained slightly along each independent direction, its atoms are relaxed, and the elastic constants are read from the stresses, in the ground state's own method and magnetic order. The moduli are Hill's means for a dense polycrystal at 0 K. They say how a perfect crystal gives at first, and nothing of when it yields or breaks. Our DFT code, VASP or ABINIT gives the forces and stresses, and our own scripts fit the constants to them. Outside our DFT code they also relax the atoms, and they correct VASP's stress for its cutoff."}, "notes": ["Our DFT code strained the relaxed crystal, in r²SCAN+rVV10."], "caution": "Some of these results are doubtful; see the notes after them.", "structure": {"cell": {"a": 4.627, "c": 3.326}, "sites": [["Fe", "2a", 0, 0, 0], ["F", "4f", 0.3011, 0.3011, 0]], "relaxed_in": "r²SCAN+rVV10", "starting_structure": "a measured one from the Crystallography Open Database"}, "values": {"bulk_modulus_in_GPa": 115, "shear_modulus_in_GPa": 34, "Young's_modulus_in_GPa": 94}, "notes_on_the_results": {"notes": ["Elastic constants in GPa (atoms relaxed under strains of about 1%, x along a and y in the plane of a and b): C₁₁ = 128, C₁₂ = 105, C₁₃ = 98.8, C₃₃ = 191, C₄₄ = 36.2, C₆₆ = 84.5.", "A polycrystal, by Hill's mean: bulk modulus 115 GPa, shear modulus 34.5 GPa, Young's modulus 94.0 GPa, Poisson's ratio 0.36. The crystal is so anisotropic that the mean is only a rough guide, since Reuss's and Voigt's bounds put the shear modulus between 27.8 and 41.1 GPa."]}, "run_times": {"this_calculation": ["Our DFT code, r²SCAN+rVV10 relaxation in a fixed cell for the elastic constants, 5 runs (6 atoms, 250 k-points, spin-polarised): from 7 s (1 step) to 36 s (4 steps) on 16 vCPUs (AMD EPYC), summing to 2.0 min."]}}